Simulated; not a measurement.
{"title": "In(CH₃)₃(g) → In(CH₃)₂* + CH₃*, at two atoms of one trimer (bare As and bare As) on GaAs(111)B-2×2", "sort": "dissociative adsorption", "process": "epitaxy on GaAs from the vapour, or its doping, pretreatment or contamination", "equation": "In(CH₃)₃(g) → In(CH₃)₂* + CH₃*", "surface": "GaAs(111)B-2×2: one As trimer and one rest atom in each 2×2 unit. It is clean. The site is two atoms of one trimer (As and As), which are bare. In the equation, * marks a group on the surface.", "molecules": ["trimethylindium"], "series": [{"series": "dissociative adsorption, as the face changes (reaction: In(CH₃)₃(g) → In(CH₃)₂* + CH₃*; crystal: GaAs; cover of the other sites: none)", "what_changes": "the face", "here": "(111)B-2×2, at two atoms of one trimer (bare As and bare As)"}, {"series": "dissociative adsorption, as the reaction changes (crystal: GaAs; face: (111)B-2×2; cover of the other sites: none; at two atoms of one trimer (bare As and bare As))", "what_changes": "the reaction", "here": "In(CH₃)₃(g) → In(CH₃)₂* + CH₃*"}, {"series": "dissociative adsorption, as the crystal changes (reaction: In(CH₃)₃(g) → In(CH₃)₂* + CH₃*; face: (111)B-2×2; cover of the other sites: none; at two atoms of one trimer (bare As and bare As))", "what_changes": "the crystal", "here": "GaAs"}], "method": {"slab": "The slab has 6 atomic layers, and was built at the bulk's r²SCAN+rVV10 lattice constants. Its lowest two layers are held, as is the underside's ending of H on three dangling bonds in four and AsH₃ on the fourth. The top's reconstruction and cover were chosen, and weren't tested against others. For this record DFT relaxed all but the 45 held atoms of the slab's 102 (Ga₃₆As₄₈H₁₈), in a periodic cell of 13.83 by 13.83 Å at 60° (1.66 nm²) that is 30 Å high.", "dft": "Plane-wave PAW DFT in our DFT code, with a cutoff of 510 eV (around which the plane waves fade out), a 2×2 mesh of k-points shifted from Γ by 0.5 and 0.5 of a step, Gaussian smearing of 0.02 eV and a dipole correction. Each gas is one molecule in a box, at the same cutoff. Structures were converged on r²SCAN+rVV10's own forces, to 0.03 eV/Å unless a doubt says otherwise, by our optimiser, in which a learned potential only chooses the next point. Each energy is then a single point with a search for lower electronic states, magnetic ones included. The values in HSE06-D3(BJ), rev-vdW-DF2 and RPBE are such single points on r²SCAN+rVV10's structures, and not those methods' own minima or saddles. RPBE has no dispersion term, so can put a state that dispersion binds, as it does a large adsorbed molecule, far too high.", "search": "Paths were searched with the potential PET-MAD (PET-MAD-S 1.6, learned from r²SCAN without spin), with D3(BJ) added. From 2 choices of reacting atoms it relaxed 112 poses with the bonds half made, tried to climb from 21 of them to saddles, and drove the bonds from 10 other starts, and found 11 paths, repeats included. 2 of the lowest paths were then tried in DFT. The record gives one that runs downhill from the gas if there is one, and otherwise the lowest, preferring those without side reactions. Each saddle has a negative curvature in DFT, and was followed down on both sides. A lower path, or another reaction altogether, may exist. Any barrier between the gas and the path's start wasn't searched for in DFT.", "zero_point_terms": "They are harmonic, from the vibrations of 18 atoms at and around the reacting bonds, with all the others held. Each is for r²SCAN+rVV10's own states, and needn't suit a method whose value is between others.", "warnings": "The optimiser's points go through the program's interface for dynamics, which can warn of a trajectory's energy whenever the search jumps to an unrelated structure. A real change of electronic state at a given structure shows against its single point, and is then listed as a doubt."}, "known_errors": ["This sort of step missed our check against measurements. Against 3 measured activation energies of hydrides' and HCl's sticking on Si(001) and Ge(001), with zero-point terms added and the lowest of our mechanisms for each, r²SCAN+rVV10 was off by 0.33 eV on average (98% of their mean size), and too low in each. On the same structures the error was 0.26 eV (77%) in HSE06-D3(BJ), 0.21 eV (62%) in rev-vdW-DF2, 0.19 eV (57%) in RPBE. An apparent activation energy of sticking is only a rough measure of the saddle's energy from the gas.", "In 94 random steps of this kind, a second search with two to four times the tries found a path more than 0.1 eV lower, or one with no barrier, in 6, where barriers averaged 1.0 eV. Six slower ones hadn't ended, and neither search can find a mechanism that wasn't among its routes.", "On our structures, mostly of non-metals, VASP's single points repeated 133 of r²SCAN+rVV10's barriers to 0.008 eV on average (1% of their mean size), and 159 reaction energies to 0.012 eV (1%). A finer k-mesh moved such values by under 0.01 eV on average (under 1%), and by 0.17 eV at most.", "Energies are electronic ones, extrapolated to no smearing, with no zero-point, thermal or entropy terms and no spin–orbit coupling. They hold for this slab and coverage, and the slab's size wasn't varied for this case."], "doubts": ["Some of these results are doubtful; see the notes after them."], "reacting_bonds": {"site_and_mechanism": "In(CH₃)₂ goes to a surface As atom and CH₃ to the other", "bonds_to_form": ["In103–As98", "C104–As97"], "bonds_to_break": ["In103–C104"], "bonds_free_to_break_or_stay": ["As97–As98"]}, "outcome": "One saddle was found on the path.", "values": [{"quantity": "barrier", "definition": "The energy of the saddle less that of the adsorbed complex. The path itself starts 0.07 eV above the latter, and no barrier between those two was calculated.", "eV": {"r²SCAN+rVV10": 1.2, "HSE06-D3(BJ)": 1.26, "rev-vdW-DF2": 1.17, "RPBE": 1.43}, "agreement": "The slab's 3 methods with dispersion span 0.09 eV, or 8% of r²SCAN+rVV10's value.", "zero_point_term_to_add_eV": {"r²SCAN+rVV10": 0.0}}, {"quantity": "saddle's energy from the gas", "definition": "The energy of the saddle less that of the reactants apart. It's negative where the saddle lies below the gas's level.", "eV": {"r²SCAN+rVV10": 0.61, "HSE06-D3(BJ)": 0.5, "rev-vdW-DF2": 0.67, "RPBE": 1.7}, "agreement": "The slab's 3 methods with dispersion agree on the sign, and span 0.17 eV, or 28% of r²SCAN+rVV10's value. RPBE, without dispersion, has the same sign as r²SCAN+rVV10.", "zero_point_term_to_add_eV": {"r²SCAN+rVV10": 0.03}}, {"quantity": "reverse barrier, with further reactions", "definition": "The energy of the saddle less that of the path's end. It isn't that of the equation as written, since other bonds have changed too (in the path's end, As97–As99 parted).", "eV": {"r²SCAN+rVV10": 0.62, "HSE06-D3(BJ)": 0.78, "rev-vdW-DF2": 0.58, "RPBE": 0.59}, "agreement": "The slab's 3 methods with dispersion span 0.20 eV, or 32% of r²SCAN+rVV10's value.", "zero_point_term_to_add_eV": {"r²SCAN+rVV10": -0.07}}, {"quantity": "largest rise", "definition": "Each method's own largest rise from one state to a later one, between the reactants and the products, among the states that it calculated. In r²SCAN+rVV10 it's from the adsorbed complex to the saddle.", "eV": {"r²SCAN+rVV10": 1.2, "HSE06-D3(BJ)": 1.26, "rev-vdW-DF2": 1.17, "RPBE": 1.7}, "agreement": "The slab's 3 methods with dispersion span 0.09 eV, or 8% of r²SCAN+rVV10's value.", "zero_point_term_to_add_eV": {"r²SCAN+rVV10": 0.0}}, {"quantity": "adsorption energy", "definition": "The energy of the adsorbed complex less that of the reactants apart. It's negative where the gas binds, before it reacts. Only places near the reacting sites were searched.", "eV": {"r²SCAN+rVV10": -0.59, "HSE06-D3(BJ)": -0.77, "rev-vdW-DF2": -0.5, "RPBE": 0.27}, "agreement": "The slab's 3 methods with dispersion agree on the sign, and span 0.27 eV, or 46% of r²SCAN+rVV10's value. RPBE, without dispersion, has the opposite sign to r²SCAN+rVV10.", "zero_point_term_to_add_eV": {"r²SCAN+rVV10": 0.03}}, {"quantity": "reaction energy, with further reactions", "definition": "The energy of the path's end less that of the reactants apart. It's negative where the step releases energy. The product is the minimum in which this path ends, and may not be the lowest. It isn't that of the equation as written, since other bonds have changed too (in the path's end, As97–As99 parted).", "eV": {"r²SCAN+rVV10": -0.01, "HSE06-D3(BJ)": -0.28, "rev-vdW-DF2": 0.09, "RPBE": 1.11}, "agreement": "The slab's 3 methods with dispersion disagree on the sign, and span 0.37 eV.", "zero_point_term_to_add_eV": {"r²SCAN+rVV10": 0.1}}, {"quantity": "reaction energy to the lowest product found", "definition": "The same equation's energy, to the lowest product of a separate search over sites and conformers, which a learned potential proposed and DFT relaxed. No path to that product was calculated. This case's series take this value. Its route or site, before it relaxed: In(CH₃)₂ goes to a surface As atom and CH₃ to the other. In it As97 is bonded to C104, As4, As99 and In103; As98 is bonded to As6, As99 and In103; In103 is bonded to C112, C108, As98 and As97; C104 is bonded to H105, H107, H106 and As97.", "eV": {"r²SCAN+rVV10": -1.2, "HSE06-D3(BJ)": -1.48, "rev-vdW-DF2": -0.98, "RPBE": -0.02}, "agreement": "The slab's 3 methods with dispersion agree on the sign, and span 0.50 eV, or 42% of r²SCAN+rVV10's value."}], "rate_constants": {"about": "log₁₀ of rates in s⁻¹ over one saddle at one site, by harmonic transition-state theory. Each takes its method's energies, and r²SCAN+rVV10's quantum vibrations of the atoms that the zero-point terms cover, with those under 50 cm⁻¹ raised to that. The spread is that of the methods with dispersion. It isn't the whole error, since tunnelling, other paths, anharmonic motion and the other atoms' entropy are left out. None is given where a barrier is too low for the theory, or from a molecule that the method binds by under 3kT. They haven't been checked against measurements, and aren't rates of growth or etching.", "tables": [{"of": "From the gas over the saddle. It's for a free site and an ideal gas at 1 Torr, and holds while adsorbed molecules mostly desorb again. None is given where they would mostly fill the site.", "rates": [{"celsius": 400, "log10_per_second": {"r²SCAN+rVV10": -4.7, "HSE06-D3(BJ)": -3.9, "rev-vdW-DF2": -5.2, "RPBE": -12.9}, "spread_in_decades": 1.3}, {"celsius": 550, "log10_per_second": {"r²SCAN+rVV10": -3.7, "HSE06-D3(BJ)": -3.1, "rev-vdW-DF2": -4.1, "RPBE": -10.4}, "spread_in_decades": 1.0}, {"celsius": 700, "log10_per_second": {"r²SCAN+rVV10": -3.0, "HSE06-D3(BJ)": -2.4, "rev-vdW-DF2": -3.3, "RPBE": -8.7}, "spread_in_decades": 0.9}]}, {"of": "From the adsorbed complex over the saddle. The molecule can desorb instead, so this doesn't rank gases by how readily they react.", "rates": [{"celsius": 400, "log10_per_second": {"r²SCAN+rVV10": 3.3, "HSE06-D3(BJ)": 2.8, "rev-vdW-DF2": 3.6, "RPBE": null}, "spread_in_decades": 0.8}, {"celsius": 550, "log10_per_second": {"r²SCAN+rVV10": 5.0, "HSE06-D3(BJ)": 4.5, "rev-vdW-DF2": 5.2, "RPBE": null}, "spread_in_decades": 0.7}, {"celsius": 700, "log10_per_second": {"r²SCAN+rVV10": 6.1, "HSE06-D3(BJ)": 5.7, "rev-vdW-DF2": 6.3, "RPBE": null}, "spread_in_decades": 0.6}]}]}, "states": {"about": "All of these are r²SCAN+rVV10's, unless a key names another method. An atom's number is its place in the cell, and a bonded neighbour is any atom within about 1.3 times the sum of the covalent radii, which at a saddle can be a mere contact. Energies count from the surface before the step, with any arriving gas far away. An imaginary wavenumber is from DFT's curvature along a direction that the optimiser's model gave, so its size is a lower limit. Bader's charges are left out where their basins were doubtful, and on a slab with covalent bonds between like atoms, where their signs can mislead. Löwdin's are on another scale, and are too positive by the electrons that their orbitals miss, as their mean shows. A slab's gap and edges are those of the whole thin slab at its k-points, surface states and underside included, so they aren't the material's own. Those points omit Γ, so they can overstate even the slab's gap, and serve only to compare states. Where a molecule has no bound empty level, its LUMO is a state of its box. The dipole is the whole cell's, and is positive where its positive end is on top.", "in_order": [{"state": "the surface before the step", "is": "a minimum", "lengths_Å": {"As97–As98": 2.48}, "bonded_neighbours_Å": {"As97": "As4 2.45, As98 2.48, As99 2.49", "As98": "As6 2.45, As99 2.48, As97 2.48"}, "loewdin_charges_e": {"As97": 0.08, "As98": 0.08, "mean of all atoms": 0.03}, "gap_eV": {"r²SCAN+rVV10": 1.77, "HSE06-D3(BJ)": 2.16}, "band_edges_from_the_vacuum_eV": {"r²SCAN+rVV10": {"highest_filled": -5.3, "lowest_empty": -3.53}, "HSE06-D3(BJ)": {"highest_filled": -5.48, "lowest_empty": -3.32}}, "dipole_e_Å": -1.54}, {"state": "the arriving gas", "is": "a molecule of InC₃H₉", "lengths_Å": {"In103–C104": 2.17}, "bonded_neighbours_Å": {"In103": "C112 2.17, C108 2.17, C104 2.17", "C104": "H106 1.09, H107 1.09, H105 1.09, In103 2.17"}, "loewdin_charges_e": {"In103": 1.01, "C104": -0.81, "mean of all atoms": 0.03}, "homo_lumo_gap_eV": {"r²SCAN+rVV10": 4.76, "HSE06-D3(BJ)": 5.4}}, {"state": "the adsorbed complex", "is": "a minimum off the path, the lowest that was found with the gas whole, which may lie at another site", "energy_eV": -0.59, "lengths_Å": {"In103–C104": 2.18, "In103–As98": 2.98, "H109–As100": 3.04}, "bonded_neighbours_Å": {"As98": "As6 2.44, As97 2.47, As99 2.48, In103 2.98", "As100": "As8 2.46, As101 2.49, As102 2.49", "In103": "C104 2.18, C112 2.18, C108 2.19, As98 2.98", "C104": "H106 1.09, H105 1.09, H107 1.09, In103 2.18", "H109": "C108 1.09"}, "loewdin_charges_e": {"As98": 0.13, "As100": 0.11, "In103": 0.82, "C104": -0.79, "H109": 0.19, "mean of all atoms": 0.03}, "gap_eV": {"r²SCAN+rVV10": 1.77, "HSE06-D3(BJ)": 2.15}, "dipole_e_Å": -1.66}, {"state": "the path's start", "is": "a minimum", "energy_eV": -0.51, "lengths_Å": {"In103–As98": 3.41, "C104–As97": 3.84, "In103–C104": 2.17, "As97–As98": 2.52}, "other_bonds_since_the_reactants": "As97–In103 formed"}, {"state": "the saddle", "is": "a saddle", "energy_eV": 0.61, "lengths_Å": {"In103–As98": 2.86, "C104–As97": 2.35, "In103–C104": 2.55, "As97–As98": 2.54}, "angles_deg": {"C104–In103–As98": 98, "As97–As98–In103": 65, "In103–C104–As97": 72, "As98–As97–C104": 113}, "imaginary_wavenumber_per_cm": 193, "bonded_neighbours_Å": {"As97": "C104 2.35, As4 2.46, As98 2.54, As99 2.99, In103 2.90", "As98": "As99 2.45, As6 2.47, As97 2.54, In103 2.86", "In103": "C112 2.13, C108 2.15, C104 2.55, As98 2.86, As97 2.90", "C104": "H107 1.09, H105 1.09, H106 1.09, As97 2.35, In103 2.55"}, "loewdin_charges_e": {"As97": 0.22, "As98": 0.1, "In103": 0.87, "C104": -0.72, "mean of all atoms": 0.03}, "gap_eV": {"r²SCAN+rVV10": 1.13, "HSE06-D3(BJ)": 1.52}, "dipole_e_Å": -1.09}, {"state": "the path's end", "is": "a minimum", "energy_eV": -0.01, "lengths_Å": {"In103–As98": 2.66, "C104–As97": 1.97, "In103–C104": 4.51, "As97–As98": 2.47}, "bonded_neighbours_Å": {"As97": "C104 1.97, As4 2.43, As98 2.47", "As98": "As99 2.33, As97 2.47, As6 2.60, In103 2.66", "In103": "C112 2.14, C108 2.14, As98 2.66", "C104": "H105 1.09, H106 1.09, H107 1.09, As97 1.97"}, "loewdin_charges_e": {"As97": 0.31, "As98": 0.12, "In103": 0.83, "C104": -0.62, "mean of all atoms": 0.03}, "gap_eV": {"r²SCAN+rVV10": 0.98, "HSE06-D3(BJ)": 1.37}, "dipole_e_Å": -0.91, "other_bonds_since_the_reactants": "As97–As99 parted"}]}, "structures": {"about": "Positions in Å of the reacting groups and the atoms that hold them, with the vacuum along +z. The slab is periodic in its plane, so two bonded atoms may be printed a cell apart. The minima and saddles are r²SCAN+rVV10's.", "the path's start": "As4 8.12 2.07 16.18; As6 11.45 4.00 16.18; As97 8.49 2.80 18.50; As98 10.65 4.08 18.50; As99 8.49 5.28 18.49; In103 10.40 1.75 20.98; C104 9.29 -0.11 20.87; H105 9.95 -0.93 20.60; H106 8.81 -0.34 21.82; H107 8.50 -0.04 20.11; C108 9.55 3.50 21.96; H109 9.60 3.35 23.04; H110 10.10 4.41 21.72; H111 8.50 3.64 21.70; C112 12.49 1.70 20.38; H113 12.53 1.49 19.30; H114 13.01 2.64 20.58; H115 13.01 0.88 20.89", "the saddle": "As4 8.11 2.02 16.20; As6 11.43 3.97 16.26; As97 8.38 2.66 18.57; As98 10.45 4.13 18.51; As99 8.52 5.65 18.52; In103 10.48 2.07 20.48; C104 8.82 0.49 19.35; H105 9.70 -0.09 19.06; H106 8.50 0.27 20.37; H107 8.01 0.18 18.70; C108 9.25 3.02 21.98; H109 9.01 2.30 22.76; H110 9.81 3.85 22.42; H111 8.34 3.39 21.53; C112 12.26 0.92 20.32; H113 12.57 0.85 19.28; H114 13.05 1.38 20.92; H115 12.07 -0.09 20.70", "the path's end": "As4 8.08 1.98 16.14; As6 11.44 3.96 16.42; As97 8.14 2.50 18.52; As98 9.99 4.14 18.57; As99 8.85 6.18 18.55; In103 12.15 3.98 20.12; C104 8.97 0.88 19.29; H105 9.90 0.59 18.80; H106 9.13 1.08 20.35; H107 8.24 0.08 19.19; C108 12.55 6.03 20.55; H109 13.54 6.18 20.97; H110 12.44 6.61 19.63; H111 11.78 6.36 21.25; C112 12.52 1.92 20.56; H113 12.45 1.34 19.64; H114 13.50 1.78 21.00; H115 11.74 1.59 21.25"}, "notes_on_the_results": {"doubts": ["By the path's end, As97–As99 parted too. The equation doesn't show that, and the energies include it."]}, "run_times": ["relaxations with the learned potential PET-MAD and D3(BJ) (102 atoms): 36 s on 8 vCPUs (Intel Xeon).", "search for the step's paths with the learned potential PET-MAD and D3(BJ) (115 atoms): 2,646 s on 16 vCPUs (Intel Xeon).", "r²SCAN+rVV10 relaxation in our DFT code, with the learned potential PET-MAD choosing the steps, 7 runs (102 to 115 atoms): 98 to 452 s each on 16 vCPUs (AMD EPYC, Intel Xeon).", "r²SCAN+rVV10 single point in our DFT code, with a search for lower electronic states, 10 runs (102 to 115 atoms): 227 to 883 s each on 16 vCPUs (AMD EPYC, Intel Xeon).", "r²SCAN+rVV10 relaxation of a molecule in our DFT code, with the learned potential PET-MAD choosing the steps (13 atoms): 17 s on 8 vCPUs (AMD EPYC).", "r²SCAN+rVV10 single point of a molecule in our DFT code, with a search for lower electronic states (13 atoms): 26 s on 8 vCPUs (AMD EPYC).", "r²SCAN+rVV10 search for saddles and their ends in our DFT code, with the learned potential PET-MAD choosing the steps (115 atoms): 3,244 s on 16 vCPUs (Intel Xeon).", "rev-vdW-DF2 single point of a molecule in our DFT code, with a search for lower electronic states (13 atoms): 21 s on 8 vCPUs (AMD EPYC).", "RPBE single point of a molecule in our DFT code, with a search for lower electronic states (13 atoms): 12 s on 8 vCPUs (AMD EPYC).", "HSE06-D3(BJ) single point of a molecule in our DFT code, with a search for lower electronic states (13 atoms): 28 s on 8 vCPUs (AMD EPYC).", "rev-vdW-DF2 single point in our DFT code, with a search for lower electronic states, 2 runs (102 to 115 atoms): 225 to 288 s each on 16 vCPUs (AMD EPYC, Intel Xeon).", "RPBE single point in our DFT code, with a search for lower electronic states, 2 runs (102 to 115 atoms): 148 to 237 s each on 16 vCPUs (AMD EPYC).", "HSE06-D3(BJ) single point in our DFT code, with a search for lower electronic states (102 atoms): 1,326 s on 32 vCPUs (AMD EPYC).", "rev-vdW-DF2 single points on 3 structures in our DFT code, with a search for lower electronic states (115 atoms): 788 s on 16 vCPUs (AMD EPYC 9R45).", "RPBE single points on 3 structures in our DFT code, with a search for lower electronic states (115 atoms): 1,268 s on 16 vCPUs (AMD EPYC).", "HSE06-D3(BJ) single points on 3 structures in our DFT code, with a search for lower electronic states (115 atoms): 4,856 s on 32 vCPUs (AMD EPYC 9755).", "r²SCAN+rVV10 force constants by finite differences in our DFT code, 4 runs (102 to 115 atoms): 2,413 to 17,788 s each on 16 vCPUs (AMD EPYC, Intel Xeon).", "r²SCAN+rVV10 force constants by finite differences in our DFT code (13 atoms): 400 s on 8 vCPUs (AMD EPYC).", "search for the lowest product with the learned potential PET-MAD and D3(BJ) (115 atoms): 563 s on 16 vCPUs (AMD EPYC).", "HSE06-D3(BJ) single point in our DFT code, with a search for lower electronic states (115 atoms): 50 s on one H100.", "ωB97M-V single point in our DFT code, with a search for lower electronic states (115 atoms): 116 s on one H100."]}